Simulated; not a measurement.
{"formula": "Ge3P4", "space_group": "P-43m", "property": "Pockels effect", "method": {"name": "r²SCAN perturbation theory for χ⁽²⁾, the Raman tensors, the Born charges and the vibrations at Γ, in a clamped cell at 0 K and at low optical frequency", "program": "The DFT code, with our own scripts for combining those by Veithen, Gonze and Ghosez's formula", "known_error": "The error of these figures isn't known, since our tests against measurement counted no such run."}, "notes": ["A direction in square brackets is a lattice vector's."], "caution": "Some of these results are doubtful; see the notes after them.", "values": {"largest_r_pm_per_V": null, "largest_n3r_pm_per_V": null, "largest_n3r_over_the_permittivity_along_the_field_pm_per_V": null}, "structure": {"cell": {"a": 5.226}, "sites": [["Ge", "3c", 0, 0.5, 0.5], ["P", "4e", 0.2228, 0.2228, 0.2228]], "relaxed_in": "r²SCAN", "starting_structure": "a calculated one from the Alexandria database"}, "ground_state": {"method": "r²SCAN", "program": "dft", "energy_above_hull_meV_per_atom": 45, "magnetic_order": "none"}, "notes_on_the_results": {"notes": ["This run failed a check, so its figures are only in these notes, as calculated, and aren't given as values. In r²SCAN the least direct gap is only 0.45 eV, under our limit of 0.7 eV, below which a response of third order depends strongly on the gap, and may not be converged.", "The electrons' response keeps r²SCAN's own gap, which is about 0.4 eV on its k-mesh, though a mesh can miss the band edges. The cell is clamped, as above its acoustic resonances, so the part that a piezoelectric strain adds is left out.", "r in pm/V, with its electrons' and its ions' parts in brackets, and x, y and z along a, b and c: r₄₁ = −4.92 (−5.02, +0.11), and symmetry gives the rest.", "The largest coefficient for any polarisation of the light and direction of the field is 5.68 pm/V, for light polarised along [111] and a field along [111]. The clamped permittivity along that field is 15.6.", "Of that coefficient, taken as positive, the electrons give +5.80 pm/V and the ions −0.12. The ions' largest parts come from the vibrations at 156 cm⁻¹ (+0.71 pm/V, with its kinetic energy 55% on Ge and 45% on P), 371 cm⁻¹ (−0.50 pm/V, with 63% on P and 37% on Ge) and 291 cm⁻¹ (−0.34 pm/V, with 56% on P and 44% on Ge).", "The electrons' refractive index n at low frequency is 3.749. A field E changes the refractive index n by −n³rE/2.", "The product n³r reaches 299 pm/V, for about the same light and field as r.", "The ratio of n³r to the clamped permittivity along the field reaches 19.1 pm/V, for about the same light and field as r.", "The remaining notes are on the crystal's structure and ground state.", "In r²SCAN, a gap as narrow as this crystal's is often half the real one, or less."]}, "run_times": {"this_property": ["r²SCAN DFPT Raman tensors and χ⁽²⁾ with their ground state (7 atoms, 5×5×5 k-mesh, 10×10×10 k-mesh for the density and further k-points of its own for the field's response): 3.5 min on 16 vCPUs (Intel Xeon).", "r²SCAN DFPT Γ-point phonons, permittivity and Born charges with their ground state (7 atoms, 256 k-points, 14×14×14 k-mesh for the density and further k-points of its own for the field's response): 61 s on 4 vCPUs (AMD EPYC 9R45).", "Together these used 60 vCPU-minutes."]}}